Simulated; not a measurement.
{"formula": "Mg3Te2Se", "space_group": "Cc", "property": "point defect", "of": {"defect": "Te vacancy", "site": ["Te", "4a", 0.3874, 0.254, 0.6392]}, "method": {"name": "HSE06 supercell at one k-point, with the atoms held where r²SCAN+rVV10 left them after a search in PBEsol, and corrected for its size", "program": "VASP 6.6.1, with our DFT code for the band gap and the permittivities, and pydefect 0.10.1 for the correction", "known_error": "Seven anion vacancies' levels were 0.5 eV from measured ones on average."}, "notes": ["The remaining notes are on the crystal's structure and ground state.", "The gap in r²SCAN+rVV10 is typically 20 to 30% too narrow, by our tests.", "With spin–orbit coupling a gap in r²SCAN+rVV10 is usually too narrow, so it needn't be nearer the real one than the gap without."], "caution": "Some of these results are doubtful; see the notes after them.", "structure": {"cell": {"a": 7.672, "b": 13.301, "c": 7.658, "beta": 109.33}, "sites": [["Mg", "4a", 0, 0.0735, 0], ["Mg", "4a", 0.0055, 0.239, 0.5225], ["Mg", "4a", 0.0302, 0.416, 0.023], ["Te", "4a", 0.3851, 0.0843, 0.1393], ["Te", "4a", 0.3874, 0.254, 0.6392], ["Se", "4a", 0.3868, 0.4202, 0.1406]], "relaxed_in": "r²SCAN+rVV10", "starting_structure": "a calculated one from the Alexandria database"}, "values": {"host_band_gap_eV": 3.2, "stable_charges": [2, 0, -1], "transition_levels": [{"charges": "+2/0", "above_valence_band_eV": 1.74, "below_conduction_band_eV": 1.47}, {"charges": "0/-1", "above_valence_band_eV": 2.97, "below_conduction_band_eV": 0.23}]}, "ground_state": {"method": "r²SCAN+rVV10", "program": "our DFT code", "energy_above_hull_meV_per_atom": 18, "magnetic_order": "none"}, "notes_on_the_results": {"notes": ["Charges from +2 to −4 were calculated, in a supercell of 48 atoms whose images lie 11.7 Å apart. There, at one mean-value k-point, away from Γ, VASP relaxed 22 defect structures with PBEsol, and then, with r²SCAN+rVV10, the best at each charge that the defect held. A relaxation stops, often at its first step in the second functional, once it is predicted to gain under 4 meV more in the first or 8 meV in the second, and that gain is counted. One that runs out of steps may have up to 50 meV left. The size correction (after Kumagai and Oba) uses a static permittivity of 7.1. Of two sites it is on the one that is lowest at a charge of +2, by 0.01 eV in PBEsol. Its other charges were started only there, and on another site its levels may differ.", "VASP then ran HSE06 on five of the defect's structures and on the perfect cell, with the atoms held. Those are the states that were stable in r²SCAN or might become so, and the hybrid hasn't tested any other charge. The valence-band top is the perfect cell's highest level, moved by r²SCAN's step from its k-point to the true top, and the gap of 3.2 eV is HSE06's by our DFT code. These values leave out spin–orbit coupling, which narrows the ground state's gap by 0.19 eV.", "As the Fermi level rises through the gap, the defect's charge goes from +2 to 0, then −1. (+2/0) lies 1.74 eV above the valence-band top and 1.47 eV below the conduction-band bottom. It takes more than one electron at once (negative U), and there the charge +1 lies 0.16 eV higher. (0/−1) lies 2.97 eV above the valence-band top and 0.23 eV below the conduction-band bottom.", "Counting from the valence-band top, the study from r²SCAN+rVV10's energies, in the same gap, has (+2/0) at 1.63 eV; (0/−1) at 2.94 eV.", "At a charge of +2, its 4 nearest Mg (at first 2.78 Å away) move about 0.65 Å outwards. At a charge of 0, its 4 nearest Mg (at first 2.78 Å away) move by 0.2 to 0.5 Å inwards. At a charge of −1, with one unpaired electron and 47% of the atoms' spin on three Mg, its 4 nearest Mg (at first 2.78 Å away) move by 0.4 to 0.7 Å inwards.", "HSE06 often makes so wide a gap too narrow, by a few tenths of an eV or, in the widest, by over 2 eV, so levels may lie further from one edge or both than is given, and one just inside the true gap may be missed."]}, "run_times": {"this_property": ["Our DFT code, r²SCAN single point, 2 runs (12 atoms): 9 s (3×3×3 k-mesh) and 24 s (5×5×5 k-mesh) on 4 vCPUs (AMD EPYC).", "Our DFT code, r²SCAN single point with band energies (12 atoms, 3×3×3 k-mesh, bands at 72 k-points): 13 s on 16 vCPUs (AMD EPYC).", "Our DFT code, r²SCAN single point with band energies (12 atoms, 3×3×3 k-mesh, bands at 13 k-points): 17 s on 4 vCPUs (AMD EPYC).", "Our DFT code, HSE06 single point with band energies (12 atoms, 20 k-points, bands at 2 k-points): 1.7 min on 16 vCPUs (AMD EPYC).", "Our DFT code, r²SCAN single point with band energies (12 atoms, 4×4×4 k-mesh, bands at 4 k-points): 24 s on 4 vCPUs (AMD EPYC).", "Our DFT code, r²SCAN DFPT Γ-point phonons, permittivity and Born charges with their ground state (12 atoms, 3×3×3 k-mesh, further k-points of its own for the field's response): 80 s on 16 vCPUs (AMD EPYC).", "pydefect, finite-size charge corrections, 30 runs: 2 to 3 s each on 4 vCPUs, summing to 71 s.", "Its runs, timed or not, include those on the perfect crystal, and the semilocal search for the defect's structures."]}}